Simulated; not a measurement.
{"formula": "Ba2Mg6ZnGa", "space_group": "R-3m", "property": "electric field gradients and quadrupole couplings", "method": {"name": "r²SCAN", "program": "dft", "known_error": "In our tests on 74 crystals, 83 quadrupole couplings of various elements lay typically 10% from the measured ones, and within 25% four times in five, though small ones can be far off."}, "notes": ["The gradients are for atoms at rest. Vzz is the tensor's principal value of largest size. A coupling is the size of eQVzz/h, for the isotope's tabulated quadrupole moment Q (Stone, IAEA, INDC(NDS)-0833, 2021)."], "caution": "Some of these results are doubtful; see the notes after them.", "values": {"sites": {"Ba": {"Vzz_1e21_V_per_m2": -6.06, "asymmetry": 0.0, "isotope": "137Ba", "quadrupole_coupling_size_MHz": 34.6, "highest_NQR_line_MHz": 17.3}, "Mg": {"Vzz_1e21_V_per_m2": -1.66, "asymmetry": 0.28, "isotope": "25Mg", "quadrupole_coupling_size_MHz": 7.99, "highest_NQR_line_MHz": 2.36}, "Zn": {"Vzz_1e21_V_per_m2": 0.19, "asymmetry": 0.0, "isotope": "67Zn", "quadrupole_coupling_size_MHz": 0.573, "highest_NQR_line_MHz": 0.172}, "Ga": {"Vzz_1e21_V_per_m2": -0.47, "asymmetry": 0.0, "Vzz_axis": "along c", "isotope": "69Ga", "quadrupole_coupling_size_MHz": 1.96, "highest_NQR_line_MHz": 0.981}}}, "structure": {"cell": {"a": 7.264, "c": 18.84}, "sites": [["Ba", "6c", 0, 0, 0.2101], ["Mg", "18h", 0.1391, 0.8609, 0.6152], ["Zn", "3a", 0, 0, 0], ["Ga", "3b", 0, 0, 0.5]], "relaxed_in": "r²SCAN", "starting_structure": "a calculated one from the Alexandria database"}, "ground_state": {"method": "r²SCAN", "program": "dft", "energy_above_hull_meV_per_atom": 71, "magnetic_order": "none"}, "notes_on_the_results": {"notes": ["At Ga, a coarser mesh of k-points changes the gradient by 5%.", "By Löwdin's projections, Ga's p orbital along the axis of Vzz holds 1.23 electrons, and the two across it 1.19 each on average. These counts move charge from anions to cations, so they compare only between sites with like neighbours, and to about 0.03 electron. In our tests an imbalance of under 0.2 electron followed the gradient poorly.", "At Ba, Mg and Zn, a coarser mesh of k-points may change the gradient by up to a quarter, or by 0.04 × 10²¹ V/m² where it is small."]}, "run_times": {"this_property": ["r²SCAN single point with electric field gradients, 2 runs (10 atoms): 10 s (12×12×12 k-mesh) and 10 s (9×9×9 k-mesh) on 16 vCPUs.", "r²SCAN single point (10 atoms, 7×7×7 k-mesh): 24 s on 4 vCPUs (Intel Xeon).", "Together these used 6.9 vCPU-minutes."]}}